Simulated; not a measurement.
{"formula": "ZnMnIn4S8", "space_group": "Cm", "property": "band gap", "method": {"name": "HSE06, without phonons or spin–orbit coupling", "program": "dft", "known_error": "In our tests on eight chalcogenides of divalent manganese, HSE06 missed the measured gap by 0.3 eV on average, and was about 1 eV too narrow in the one oxide."}, "notes": ["Whether the gap is direct is judged in the zone of the magnetic cell, which is twice as large as the crystal's primitive cell and folds its bands.", "HSE06 with spin–orbit coupling isn't set up here for magnets.", "Spin–orbit coupling, which is left out, may change this gap.", "The remaining notes are on the crystal's structure and ground state.", "r²SCAN+rVV10 can choose the wrong magnetic order, or give one to a crystal that really has none."], "values": {"band_gap_eV": 1.65, "gap_type": "indirect", "least_direct_gap_eV": 1.75, "band_gap_with_spin_orbit_eV": null}, "structure": {"cell": {"a": 24.998, "b": 3.879, "c": 6.701, "beta": 95.28}, "sites": [["Zn", "2a", 0, 0, 0], ["Mn", "2a", 0.1474, 0, 0.3855], ["In", "2a", 0.3007, 0, 0.7715], ["In", "2a", 0.4986, 0, 0.5113], ["In", "2a", 0.6453, 0, 0.8917], ["In", "2a", 0.7997, 0, 0.2678], ["S", "2a", 0.0945, 0, 0.0434], ["S", "2a", 0.2037, 0, 0.7354], ["S", "2a", 0.344, 0, 0.4513], ["S", "2a", 0.4657, 0, 0.8435], ["S", "2a", 0.5982, 0, 0.5323], ["S", "2a", 0.7033, 0, 0.2445], ["S", "2a", 0.8449, 0, 0.9515], ["S", "2a", 0.9632, 0, 0.3121]], "relaxed_in": "r²SCAN+rVV10", "starting_structure": "a calculated one from the Materials Project"}, "ground_state": {"method": "r²SCAN+rVV10", "program": "dft", "energy_above_hull_meV_per_atom": 37, "band_gap_eV": 0.85, "magnetic_order": "antiferromagnetic"}, "run_times": {"this_property": ["HSE06 single point with band energies (28 atoms, 12 k-points, bands at 7 k-points, spin-polarised): 2.1 min on 32 vCPUs (AMD EPYC)."]}}